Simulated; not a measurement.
{"formula": "PtSb2", "space_group": "Pnnm", "property": "orbital make-up of the electronic states", "method": {"name": "r²SCAN, with Löwdin's projections of the states", "program": "our DFT code", "known_error": "In our tests on 61 crystals, our DFT code and VASP agreed within 0.05 eV on a centre and 1 point on a share nine times in ten, but another choice of orbitals often changes a share by 10 to 60% of itself, and typically moves a centre by 0.1 eV, or by 0.3 for an early metal's d and 0.7 for a metal's p."}, "notes": ["Our DFT code projects the states on free atoms' orbitals, made orthogonal by Löwdin's method, and our own script averages over energy, so counts and shares are approximate.", "A shell's centre is the mean energy of the middle 80% of its filled states, over all its element's atoms, and its marks are the means around their 10% and 90% points. Its count includes its share of the bonds, so a formally empty shell has one too.", "Energies are from the Fermi level, and states are counted down to −12 eV, or −17 for Sb 5s and Sb 5p. A shell may have gaps between its marks, so its centre is a mean and needn't be a level. Weight in a distant band can pull a mark far out, and the centre too.", "Densities of states are of both spins, and are converged to about 5%, except beside narrow peaks and in dips. Those at the Fermi level are averaged over about 0.1 eV, so beside a steep edge they take in its tail.", "The rest of the states lies in shells that aren't named, such as most elements' outer s, or in no orbital, as between the atoms. Most metals' empty p shells aren't projected on, so their neighbours' counts and shares take in part of that weight.", "These states are calculated without spin–orbit coupling, which would split Pt 5d and Sb 5p."], "caution": "The crystal's structure or ground state is in some doubt; see the notes after the results.", "values": {"filled_shells": {"Pt 5d": {"electrons_per_atom": 8.9, "centre_eV": -4.35, "lower_mark_eV": -6.2, "upper_mark_eV": -2.8}, "Sb 5s": {"electrons_per_atom": 1.7, "centre_eV": -9.79, "lower_mark_eV": -11.9, "upper_mark_eV": -4.2}, "Sb 5p": {"electrons_per_atom": 3.3, "centre_eV": -3.68, "lower_mark_eV": -7.3, "upper_mark_eV": -1.1}}, "states_at_the_fermi_level_per_eV_per_atom": 0.17, "mean_states_per_eV_per_atom_in_ranges_from_the_fermi_level": {"−1.5 to 0 eV": 0.32, "−0.3 to 0 eV": 0.17, "0 to 0.3 eV": 0.25, "0 to 1.5 eV": 0.36}, "shares_at_the_fermi_level_percent": {"Sb 5p": 59, "Pt 5d": 21, "Sb 5s": 14, "the rest": 6}, "states_at_the_fermi_level_per_eV_per_atom_of_its_element": {"Pt 5d": 0.11, "Sb 5s": 0.036, "Sb 5p": 0.15}}, "structure": {"cell": {"a": 5.335, "b": 6.508, "c": 4.117}, "sites": [["Pt", "2a", 0, 0, 0], ["Sb", "4g", 0.2148, 0.3701, 0]], "relaxed_in": "r²SCAN", "starting_structure": "a calculated one from the Alexandria database"}, "ground_state": {"method": "r²SCAN", "program": "our DFT code", "energy_above_hull_meV_per_atom": 7, "magnetic_order": "none"}, "notes_on_the_results": {"notes": ["Within 1.5 eV of the Fermi level the density of states, per eV and atom and averaged over about 0.1 eV, is highest (0.57) at −1.35 eV. Within 1.5 eV of the Fermi level it is lowest (0.15) at −0.05 eV.", "The remaining notes are on the crystal's structure and ground state.", "The crystal lies 7 meV per atom above another structure of this formula, a measured one (COD 9012348) in space group Pa-3."]}, "run_times": {"this_property": ["Our DFT code, r²SCAN single point with density of states (6 atoms, 378 k-points, 1,920-point k-mesh for the density of states): 16 s on 16 vCPUs (AMD EPYC)."]}}